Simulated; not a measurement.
{"formula": "SrLa2O4", "space_group": "Fd-3m", "property": "point defect", "of": {"defect": "La on Sr's site"}, "method": {"name": "DD-RSH-CAM supercell at one k-point, with the atoms held where r²SCAN left them after a search in PBEsol, and corrected for its size", "program": "VASP 6.6.1, with our DFT code for the band gap and the permittivities, and pydefect 0.10.1 for the correction"}, "notes": ["Charges from +1 to −1 were calculated, in a supercell of 56 atoms whose images lie 10.3 Å apart. There, at one mean-value k-point, away from Γ, VASP relaxed ten defect structures with PBEsol, and then, with r²SCAN, the best at each charge that the defect held. A relaxation stops, often at its first step in the second functional, once it is predicted to gain under 4 meV more in the first or 8 meV in the second, and that gain is counted. One that runs out of steps may have up to 50 meV left. The size correction (after Kumagai and Oba) uses a static permittivity of 16.8.", "VASP then ran DD-RSH-CAM on four of the defect's structures and on the perfect cell, with the atoms held. Those are the states that were stable in r²SCAN or might become so, with any other spin that lay lowest in PBEsol but that neither of the two could hold, and the hybrid hasn't tested any other charge. The valence-band top is the perfect cell's highest level, moved by r²SCAN's step from its k-point to the true top, and the gap of 6.6 eV is DD-RSH-CAM's by our DFT code. DD-RSH-CAM's share of exact exchange falls from 100% at short range to 28% at long range, which is the inverse of the crystal's electronic permittivity, and is half way between at 0.4 Å.", "Only the nearest neighbours are listed, so longer bonds may be left out.", "In our tests on nine oxides of Zn, Cd or main-group metals, DD-RSH-CAM's gap was always wider than the measured one, by 0.7 eV on average. So this gap may be too wide, and levels may lie nearer one edge or both than is given.", "The remaining notes are on the crystal's structure and ground state.", "The gap in r²SCAN is typically 20 to 30% too narrow, by our tests."], "caution": "Some of these results are doubtful; see the notes after them.", "values": {"host_band_gap_eV": 6.59, "stable_charges": null, "transition_levels": [{"charges": "+1/0", "above_valence_band_eV": null, "below_conduction_band_eV": null}, {"charges": "0/-1", "above_valence_band_eV": null, "below_conduction_band_eV": null}]}, "structure": {"origin_choice": 2, "cell": {"a": 10.321}, "sites": [["Sr", "8a", 0.125, 0.125, 0.125], ["La", "16d", 0.5, 0.5, 0.5], ["O", "32e", 0.264, 0.264, 0.264]], "relaxed_in": "r²SCAN", "starting_structure": "a calculated one from the Materials Project"}, "ground_state": {"method": "r²SCAN", "program": "our DFT code", "energy_above_hull_meV_per_atom": 72, "magnetic_order": "none"}, "notes_on_the_results": {"notes": ["The study in r²SCAN has these doubts. At a charge of 0 the electron settles on La, whose empty 4f levels r²SCAN puts too low, so that charge's energy and levels aren't settled. The hybrid ran only on its structures, so a level beside a charge of 0 isn't settled here either.", "As the Fermi level rises through the gap, the defect's charge seems to go from +1 to 0, then −1. (+1/0) isn't settled: at a charge of 0, the study in r²SCAN, with self-interaction taken out, traps its electron, and the hybrid binds it less than that study does, and by under 0.6 eV if at all, on a structure from that study. Whatever that state's energy, the charges +1 and −1 cross 6.34 eV above the valence-band top and 0.25 eV below the conduction-band bottom, so the donor level is at least that deep. (0/−1) isn't settled: at a charge of 0, the study in r²SCAN, with self-interaction taken out, traps its electron, and the hybrid binds it less than that study does, and by under 0.6 eV if at all, on a structure from that study. The charge of −1 may not be stable at all, since the state at a charge of 0 may lie lower.", "Counting from the valence-band top, the study from r²SCAN's energies, in HSE06's gap of 5.1 eV, has (+1/0) at 4.45 eV. That puts (+1/0) 0.70 eV below HSE06's conduction-band bottom. That study's energy at a charge of 0 isn't plain r²SCAN's, whose self-interaction tends to spread a carrier. The trapped electron's energy is taken from its orbital, as calculated in the same structure without that carrier. Not all of that study's levels are settled.", "At a charge of +1, it has 4 O at 2.35 Å, where Sr had 4 O at 2.48 Å. At a charge of −1, it has 4 O at 2.33 to 2.53 Å, where Sr had 4 O at 2.48 Å.", "With self-interaction taken out, the study in r²SCAN traps an electron 0.70 eV from the conduction-band bottom, at a charge of 0. Methods can differ by half an eV or more on such a carrier, even on one structure.", "Where La has a partly filled d or f shell, its levels are less sure, since its structures and spins come from semilocal functionals, and a hybrid too can misplace such a shell. Much of the conduction-band bottom lies on La, whose 4f levels r²SCAN misplaces, so the defect's levels are less sure than usual. At a charge of −1 the extra electrons spread widely from each of the search's usual starting structures that settled in PBEsol, whose conduction band lies too low. So three distorted starting structures were relaxed again at a k-point where that band lies 0.56 eV higher. The lowest structure that kept those electrons localised was relaxed in r²SCAN at the usual k-point, and kept them there too.", "These further numbers aren't settled. A state at a charge of 0 isn't counted, since a carrier is bound less than in r²SCAN with its self-interaction taken out. If it is counted, then by DD-RSH-CAM's own states, at +1, 0 and −1, (+1/0) lies 0.28 eV below the conduction-band bottom, and (0/−1) lies 0.22 eV below the conduction-band bottom.", "No starting structure put a second electron into the first one's distortion, so a state with two may lie lower than any here, which would deepen its level or add one.", "The remaining notes are on the crystal's structure and ground state.", "Another structure of this formula, one from the Materials Project in space group Pnma, lies 30 meV per atom below the crystal."], "on_the_method": {"known_error": "This sort of defect wasn't checked systematically, but donors' levels deeper than 0.1 eV were 0.4 eV from measured ones on average, and anion vacancies' 0.2 eV."}}, "run_times": {"this_property": ["Our DFT code, r²SCAN DFPT permittivity and Born charges with their ground state (14 atoms, 4×4×4 k-mesh, further k-points of its own for the field's response): 9 s on 16 vCPUs (AMD EPYC).", "Our DFT code, RPA@r²SCAN dielectric matrix at one q-point with its ground state (14 atoms, 4 k-points, 1,147 empty bands, 150 eV screening cutoff): 20 s on 16 vCPUs (AMD EPYC).", "Our DFT code, DD-RSH-CAM single point (14 atoms, 3×3×3 k-mesh): 31 s on 16 vCPUs (AMD EPYC).", "Our DFT code, DD-RSH-CAM's screened stand-in single point with band energies (14 atoms, 3×3×3 k-mesh, bands at 2 k-points): 47 s on 16 vCPUs (AMD EPYC).", "Our DFT code, r²SCAN single point (14 atoms, 4×4×4 k-mesh): 8 s on 4 vCPUs (AMD EPYC).", "Our DFT code, HSE06 single point with band energies (14 atoms, 3×3×3 k-mesh, bands at 2 k-points): 36 s on 16 vCPUs (AMD EPYC).", "Our DFT code, r²SCAN single point with band energies (14 atoms, 4×4×4 k-mesh, bands at 4 k-points): 10 s on 4 vCPUs (AMD EPYC).", "Our DFT code, r²SCAN DFPT Γ-point phonons, permittivity and Born charges with their ground state (14 atoms, 4×4×4 k-mesh, further k-points of its own for the field's response): 31 s on 16 vCPUs (AMD EPYC).", "pydefect, finite-size charge corrections, 19 runs: 2 to 5 s each on 4 vCPUs (AMD EPYC), summing to 57 s.", "Its runs, timed or not, include those on the perfect crystal, and the semilocal search for the defect's structures."]}}